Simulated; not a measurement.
{"material": "Cu(001) on Ni₂Si(101) (Co₂Si structure)", "family": "metal films on silicides and a germanide", "design": {"metal": "Cu(001)", "substrate": "Ni2Si(101)"}, "interface": "Cu(001) on Ni₂Si(101) (Co₂Si structure)", "metal_structure": "fcc", "model": "A clean film on a clean face, at 0 K. It is strained to a common cell with at least six of its atoms to a layer, and never to a smaller one or a multiple of that, even where the two lattices match, so it usually meets the face at many different sites. The work of adhesion is the work to part them, or twice the metal's surface energy if that is less. The contact angle follows from it by the Young–Dupré equation.", "method": "r²SCAN+rVV10 with PAW at 450 eV, in the DFT code. The learned potential PET-MAD searched for the face's reconstruction and the film's placing, and DFT relaxed the lowest that it found, with the ceramic's lower half held and the film's outer layers rigid. There is no dipole correction. Each material's crystal and surface energy, and an insulator's band edges, were calculated once beforehand, and aren't among this design's timed runs.", "check_against_measurements": {"summary": "No measurement of wetting was found for these crystals, so the values are unchecked. On insulating oxides and halides, the same method's changes were 0.73 J/m² off, against 0.84 for predicting none.", "properties": {}}, "work_of_adhesion_J_per_m2": 3.31, "work_to_part_J_per_m2": 3.31, "work_to_part_before_sides_relax_J_per_m2": 3.61, "work_to_part_by_PET_MAD_J_per_m2": 2.75, "given_back_as_sides_relax_J_per_m2": {"film": 0.18, "ceramic": 0.13}, "contact_angle_degrees": 50, "metal_surface_energy_J_per_m2": 2.02, "ceramic_surface_energy_mean_of_both_faces_J_per_m2": 2.36, "first_layer_above_highest_ceramic_atom_angstrom": 1.53, "first_layer_to_nearest_ceramic_atom": {"Cu–Si": {"least_angstrom": 2.18, "mean_angstrom": 2.61, "film_atoms": 19, "film_atoms_near_the_least": 11, "near_means_within_angstrom": 0.35}, "Cu–Ni": {"least_angstrom": 2.32, "mean_angstrom": 2.46, "film_atoms": 19, "film_atoms_near_the_least": 17, "near_means_within_angstrom": 0.35}}, "in_the_top_angstrom_of_a_cell_of_the_bare_face": "2 Si and 3 Ni", "area_angstrom2": 126.3, "film_principal_strains": [0.0462, 0.0019], "angle_as_laid_between_film_shortest_in_plane_bond_and_face_shortest_repeat_degrees": 32.3, "k_mesh": [3, 2, 1], "crystals": ["Ni₂Si is indexed in Pnma, with a = 4.908 Å, b = 3.693 Å, c = 6.997 Å, as DFT relaxed it. It started from the Crystallography Open Database's entry 2310985, which PET-MAD relaxed first."], "structure_relaxed_by_PET_MAD": {"cell_angstrom": [[-8.547, 3.693, 0.0], [-8.547, -11.08, 0.0], [0.0, 0.0, 29.058]], "elements": ["Si", "Si", "Si", "Si", "Ni", "Ni", "Ni", "Ni", "Ni", "Ni", "Ni", "Ni", "Ni", "Ni", "Ni", "Ni", "Si", "Si", "Si", "Si", "Ni", "Ni", "Ni", "Ni", "Ni", "Ni", "Ni", "Ni", "Si", "Si", "Si", "Si", "Ni", "Ni", "Ni", "Ni", "Ni", "Ni", "Ni", "Ni", "Ni", "Ni", "Ni", "Ni", "Si", "Si", "Si", "Si", "Si", "Si", "Si", "Si", "Ni", "Ni", "Ni", "Ni", "Ni", "Ni", "Ni", "Ni", "Ni", "Ni", "Ni", "Ni", "Si", "Si", "Si", "Si", "Ni", "Ni", "Ni", "Ni", "Ni", "Ni", "Ni", "Ni", "Si", "Si", "Si", "Si", "Ni", "Ni", "Ni", "Ni", "Ni", "Ni", "Ni", "Ni", "Ni", "Ni", "Ni", "Ni", "Si", "Si", "Si", "Si", "Si", "Si", "Si", "Si", "Ni", "Ni", "Ni", "Ni", "Ni", "Ni", "Ni", "Ni", "Ni", "Ni", "Ni", "Ni", "Si", "Si", "Si", "Si", "Ni", "Ni", "Ni", "Ni", "Ni", "Ni", "Ni", "Ni", "Si", "Si", "Si", "Si", "Ni", "Ni", "Ni", "Ni", "Ni", "Ni", "Ni", "Ni", "Ni", "Ni", "Ni", "Ni", "Si", "Si", "Si", "Si", "Cu", "Cu", "Cu", "Cu", "Cu", "Cu", "Cu", "Cu", "Cu", "Cu", "Cu", "Cu", "Cu", "Cu", "Cu", "Cu", "Cu", "Cu", "Cu", "Cu", "Cu", "Cu", "Cu", "Cu", "Cu", "Cu", "Cu", "Cu", "Cu", "Cu", "Cu", "Cu", "Cu", "Cu", "Cu", "Cu", "Cu", "Cu", "Cu", "Cu", "Cu", "Cu", "Cu", "Cu", "Cu", "Cu", "Cu", "Cu", "Cu", "Cu", "Cu", "Cu", "Cu", "Cu", "Cu", "Cu", "Cu", "Cu", "Cu", "Cu", "Cu", "Cu", "Cu", "Cu", "Cu", "Cu", "Cu", "Cu", "Cu", "Cu", "Cu", "Cu", "Cu", "Cu", "Cu", "Cu"], "positions_angstrom": [[-13.112, -6.465, 5.5], [-13.112, -2.772, 5.5], [-4.565, 0.921, 5.5], [-4.565, -2.772, 5.5], [-11.5, -4.619, 5.728], [-11.5, -0.926, 5.728], [-11.5, -8.312, 5.728], [-2.954, -0.926, 5.728], [-15.352, -6.465, 6.047], [-6.806, -6.465, 6.047], [-6.806, 0.922, 6.047], [-6.806, -2.772, 6.047], [-8.905, -4.619, 5.968], [-8.905, -0.926, 5.968], [-8.905, -8.312, 5.968], [-8.905, 2.768, 5.968], [-10.161, -6.465, 5.98], [-10.161, -2.772, 5.98], [-10.161, -10.159, 5.98], [-10.161, 0.921, 5.98], [-13.711, -4.618, 6.659], [-5.164, -4.618, 6.659], [-13.711, -8.312, 6.659], [-5.164, -0.925, 6.659], [-12.012, -6.464, 7.516], [-12.012, -2.771, 7.516], [-3.466, 0.922, 7.516], [-3.466, -2.771, 7.516], [-7.253, -8.311, 7.457], [-7.253, -4.617, 7.457], [-7.253, 2.769, 7.457], [-7.253, -0.924, 7.457], [-8.615, -10.157, 7.761], [-8.615, -6.464, 7.761], [-8.615, 0.922, 7.761], [-8.615, -2.771, 7.761], [-10.418, -4.617, 7.993], [-10.418, -0.924, 7.993], [-10.418, -8.31, 7.993], [-1.872, -0.924, 7.993], [-14.488, -6.464, 8.396], [-5.942, -6.464, 8.396], [-5.942, 0.923, 8.396], [-5.942, -2.771, 8.396], [-12.705, -4.617, 8.668], [-4.159, -4.617, 8.668], [-12.705, -8.31, 8.668], [-4.159, -0.924, 8.668], [-10.197, -6.463, 9.381], [-10.197, -2.77, 9.381], [-10.197, -10.157, 9.381], [-10.197, 0.923, 9.381], [-8.43, -8.31, 9.55], [-8.43, -4.617, 9.55], [-8.43, 2.77, 9.55], [-8.43, -0.924, 9.55], [-12.505, -6.463, 10.061], [-12.505, -2.77, 10.061], [-3.958, 0.923, 10.061], [-3.958, -2.77, 10.061], [-14.437, -4.617, 10.109], [-5.89, -4.617, 10.109], [-14.437, -8.31, 10.109], [-5.89, -0.924, 10.109], [-15.794, -6.463, 10.306], [-7.248, -6.463, 10.306], [-7.248, 0.923, 10.306], [-7.248, -2.77, 10.306], [-10.872, -4.616, 10.574], [-10.872, -0.923, 10.574], [-10.872, -8.31, 10.574], [-2.325, -0.923, 10.574], [-9.258, -6.474, 11.466], [-9.249, -2.794, 11.459], [-9.245, -10.13, 11.453], [-9.228, 0.934, 11.45], [-12.846, -4.628, 11.783], [-4.288, -4.63, 11.779], [-12.846, -8.289, 11.782], [-4.289, -0.908, 11.78], [-14.214, -6.452, 11.966], [-5.663, -6.489, 11.96], [-5.652, 0.951, 11.966], [-5.647, -2.771, 11.989], [-7.588, -8.307, 12.006], [-7.595, -4.653, 11.964], [-7.571, 2.808, 11.986], [-7.579, -0.928, 11.952], [-11.639, -6.46, 12.471], [-11.621, -2.799, 12.414], [-3.075, 0.955, 12.426], [-3.039, -2.766, 12.361], [-9.895, -4.637, 12.706], [-9.858, -0.939, 12.659], [-9.907, -8.291, 12.71], [-1.306, -0.9, 12.664], [-15.976, -6.435, 13.436], [-7.472, -6.465, 13.4], [-7.489, 0.929, 13.33], [-7.562, -2.798, 13.292], [-14.219, -4.638, 13.742], [-5.714, -4.677, 13.655], [-14.211, -8.253, 13.738], [-5.704, -0.869, 13.67], [-9.785, -6.465, 14.142], [-9.817, -2.788, 14.109], [-9.778, -10.128, 14.076], [-9.78, 0.92, 14.042], [-11.61, -4.623, 14.247], [-11.6, -0.936, 14.122], [-11.635, -8.294, 14.266], [-3.024, -0.909, 14.15], [-12.956, -6.46, 14.615], [-12.934, -2.775, 14.48], [-4.37, 0.932, 14.481], [-4.364, -2.759, 14.3], [-8.117, -8.288, 14.613], [-8.142, -4.615, 14.58], [-8.146, 2.773, 14.511], [-8.156, -0.94, 14.484], [-15.015, -6.456, 15.543], [-6.421, -6.471, 15.449], [-6.428, 0.987, 15.359], [-6.388, -2.789, 15.226], [-10.087, -4.532, 16.032], [-10.073, -0.933, 15.908], [-10.068, -8.292, 15.96], [-1.479, -0.985, 15.953], [-11.335, -6.469, 16.172], [-11.385, -2.682, 16.131], [-2.84, 0.819, 16.156], [-2.848, -2.757, 16.007], [-13.261, -4.607, 16.135], [-4.705, -4.536, 15.929], [-13.344, -8.344, 16.229], [-4.694, -0.968, 15.974], [-8.696, -6.313, 16.425], [-8.588, -2.741, 16.288], [-8.794, -10.128, 16.295], [-8.703, 0.795, 16.275], [-7.116, -8.259, 16.696], [-6.874, -4.549, 16.557], [-7.298, 2.738, 16.599], [-6.89, -0.946, 16.371], [-9.055, -7.896, 18.239], [-11.418, -8.874, 18.12], [-13.512, -10.439, 17.928], [-3.527, -1.432, 18.084], [-5.801, -2.707, 17.866], [-8.307, -4.215, 18.308], [-10.391, -5.64, 18.265], [-12.714, -6.772, 18.179], [-14.671, -8.312, 18.475], [-17.092, -9.454, 18.455], [-7.492, -0.658, 18.462], [-9.761, -2.107, 18.257], [-11.854, -3.61, 18.251], [-14.043, -4.762, 18.413], [-16.102, -6.293, 18.33], [-9.999, -11.061, 18.235], [-10.713, 0.143, 18.184], [-4.413, -5.02, 18.219], [-6.79, -6.327, 18.175], [-7.284, -8.088, 20.045], [-9.55, -9.456, 20.037], [-11.811, -10.796, 19.936], [-1.903, -1.811, 20.018], [-4.096, -3.182, 19.9], [-6.315, -4.523, 19.915], [-8.596, -5.97, 20.009], [-10.846, -7.318, 20.012], [-12.997, -8.673, 20.054], [-15.293, -10.044, 20.071], [-5.445, -1.1, 19.893], [-7.742, -2.48, 20.009], [-10.007, -3.822, 20.048], [-12.192, -5.194, 20.058], [-14.404, -6.523, 20.11], [-16.691, -7.842, 20.12], [-9.158, -0.291, 20.088], [-11.344, -1.658, 20.042], [-13.564, -2.987, 20.029], [-9.059, -7.688, 21.777], [-11.308, -9.049, 21.777], [-13.557, -10.41, 21.777], [-3.661, -1.468, 21.777], [-5.91, -2.829, 21.777], [-8.159, -4.19, 21.777], [-10.408, -5.55, 21.777], [-12.657, -6.911, 21.777], [-14.906, -8.272, 21.777], [-17.156, -9.632, 21.777], [-7.26, -0.691, 21.777], [-9.509, -2.051, 21.777], [-11.758, -3.412, 21.777], [-14.007, -4.773, 21.777], [-16.256, -6.133, 21.777], [-9.958, -11.187, 21.777], [-10.858, 0.087, 21.777], [-4.561, -4.967, 21.777], [-6.81, -6.328, 21.777], [-7.26, -8.077, 23.558], [-9.509, -9.438, 23.558], [-11.758, -10.798, 23.558], [-1.862, -1.857, 23.558], [-4.111, -3.218, 23.558], [-6.36, -4.578, 23.558], [-8.609, -5.939, 23.558], [-10.858, -7.3, 23.558], [-13.107, -8.66, 23.558], [-15.356, -10.021, 23.558], [-5.46, -1.08, 23.558], [-7.709, -2.44, 23.558], [-9.958, -3.801, 23.558], [-12.208, -5.162, 23.558], [-14.457, -6.522, 23.558], [-16.706, -7.883, 23.558], [-9.059, -0.302, 23.558], [-11.308, -1.663, 23.558], [-13.557, -3.023, 23.558]]}, "structure_relaxed_by_DFT": {"cell_angstrom": [[-8.547, 3.693, 0.0], [-8.547, -11.08, 0.0], [0.0, 0.0, 29.058]], "elements": ["Si", "Si", "Si", "Si", "Ni", "Ni", "Ni", "Ni", "Ni", "Ni", "Ni", "Ni", "Ni", "Ni", "Ni", "Ni", "Si", "Si", "Si", "Si", "Ni", "Ni", "Ni", "Ni", "Ni", "Ni", "Ni", "Ni", "Si", "Si", "Si", "Si", "Ni", "Ni", "Ni", "Ni", "Ni", "Ni", "Ni", "Ni", "Ni", "Ni", "Ni", "Ni", "Si", "Si", "Si", "Si", "Si", "Si", "Si", "Si", "Ni", "Ni", "Ni", "Ni", "Ni", "Ni", "Ni", "Ni", "Ni", "Ni", "Ni", "Ni", "Si", "Si", "Si", "Si", "Ni", "Ni", "Ni", "Ni", "Ni", "Ni", "Ni", "Ni", "Si", "Si", "Si", "Si", "Ni", "Ni", "Ni", "Ni", "Ni", "Ni", "Ni", "Ni", "Ni", "Ni", "Ni", "Ni", "Si", "Si", "Si", "Si", "Si", "Si", "Si", "Si", "Ni", "Ni", "Ni", "Ni", "Ni", "Ni", "Ni", "Ni", "Ni", "Ni", "Ni", "Ni", "Si", "Si", "Si", "Si", "Ni", "Ni", "Ni", "Ni", "Ni", "Ni", "Ni", "Ni", "Si", "Si", "Si", "Si", "Ni", "Ni", "Ni", "Ni", "Ni", "Ni", "Ni", "Ni", "Ni", "Ni", "Ni", "Ni", "Si", "Si", "Si", "Si", "Cu", "Cu", "Cu", "Cu", "Cu", "Cu", "Cu", "Cu", "Cu", "Cu", "Cu", "Cu", "Cu", "Cu", "Cu", "Cu", "Cu", "Cu", "Cu", "Cu", "Cu", "Cu", "Cu", "Cu", "Cu", "Cu", "Cu", "Cu", "Cu", "Cu", "Cu", "Cu", "Cu", "Cu", "Cu", "Cu", "Cu", "Cu", "Cu", "Cu", "Cu", "Cu", "Cu", "Cu", "Cu", "Cu", "Cu", "Cu", "Cu", "Cu", "Cu", "Cu", "Cu", "Cu", "Cu", "Cu", "Cu", "Cu", "Cu", "Cu", "Cu", "Cu", "Cu", "Cu", "Cu", "Cu", "Cu", "Cu", "Cu", "Cu", "Cu", "Cu", "Cu", "Cu", "Cu", "Cu"], "positions_angstrom": [[-13.112, -6.465, 5.5], [-13.112, -2.772, 5.5], [-4.565, 0.921, 5.5], [-4.565, -2.772, 5.5], [-11.5, -4.619, 5.728], [-11.5, -0.926, 5.728], [-11.5, -8.312, 5.728], [-2.954, -0.926, 5.728], [-15.352, -6.465, 6.047], [-6.806, -6.465, 6.047], [-6.806, 0.922, 6.047], [-6.806, -2.772, 6.047], [-8.905, -4.619, 5.968], [-8.905, -0.926, 5.968], [-8.905, -8.312, 5.968], [-8.905, 2.768, 5.968], [-10.161, -6.465, 5.98], [-10.161, -2.772, 5.98], [-10.161, -10.159, 5.98], [-10.161, 0.921, 5.98], [-13.711, -4.618, 6.659], [-5.164, -4.618, 6.659], [-13.711, -8.312, 6.659], [-5.164, -0.925, 6.659], [-12.012, -6.464, 7.516], [-12.012, -2.771, 7.516], [-3.466, 0.922, 7.516], [-3.466, -2.771, 7.516], [-7.253, -8.311, 7.457], [-7.253, -4.617, 7.457], [-7.253, 2.769, 7.457], [-7.253, -0.924, 7.457], [-8.615, -10.157, 7.761], [-8.615, -6.464, 7.761], [-8.615, 0.922, 7.761], [-8.615, -2.771, 7.761], [-10.418, -4.617, 7.993], [-10.418, -0.924, 7.993], [-10.418, -8.31, 7.993], [-1.872, -0.924, 7.993], [-14.488, -6.464, 8.396], [-5.942, -6.464, 8.396], [-5.942, 0.923, 8.396], [-5.942, -2.771, 8.396], [-12.705, -4.617, 8.668], [-4.159, -4.617, 8.668], [-12.705, -8.31, 8.668], [-4.159, -0.924, 8.668], [-10.197, -6.463, 9.381], [-10.197, -2.77, 9.381], [-10.197, -10.157, 9.381], [-10.197, 0.923, 9.381], [-8.43, -8.31, 9.55], [-8.43, -4.617, 9.55], [-8.43, 2.77, 9.55], [-8.43, -0.924, 9.55], [-12.505, -6.463, 10.061], [-12.505, -2.77, 10.061], [-3.958, 0.923, 10.061], [-3.958, -2.77, 10.061], [-14.437, -4.617, 10.109], [-5.89, -4.617, 10.109], [-14.437, -8.31, 10.109], [-5.89, -0.924, 10.109], [-15.794, -6.463, 10.306], [-7.248, -6.463, 10.306], [-7.248, 0.923, 10.306], [-7.248, -2.77, 10.306], [-10.872, -4.616, 10.574], [-10.872, -0.923, 10.574], [-10.872, -8.31, 10.574], [-2.325, -0.923, 10.574], [-9.269, -6.477, 11.459], [-9.251, -2.796, 11.455], [-9.254, -10.132, 11.445], [-9.233, 0.934, 11.438], [-12.848, -4.631, 11.734], [-4.293, -4.634, 11.732], [-12.853, -8.292, 11.741], [-4.296, -0.91, 11.737], [-14.22, -6.454, 11.946], [-5.663, -6.495, 11.936], [-5.656, 0.949, 11.942], [-5.641, -2.775, 11.964], [-7.612, -8.309, 12.019], [-7.61, -4.665, 11.98], [-7.591, 2.808, 11.99], [-7.592, -0.925, 11.959], [-11.679, -6.464, 12.51], [-11.652, -2.801, 12.446], [-3.111, 0.954, 12.457], [-3.068, -2.764, 12.386], [-9.916, -4.641, 12.675], [-9.872, -0.937, 12.629], [-9.944, -8.297, 12.676], [-1.333, -0.901, 12.638], [-15.921, -6.436, 13.444], [-7.389, -6.473, 13.419], [-7.431, 0.932, 13.339], [-7.493, -2.802, 13.295], [-14.15, -4.638, 13.708], [-5.642, -4.684, 13.63], [-14.166, -8.262, 13.707], [-5.649, -0.877, 13.647], [-9.715, -6.473, 14.091], [-9.746, -2.789, 14.057], [-9.728, -10.123, 14.037], [-9.725, 0.923, 13.999], [-11.562, -4.632, 14.253], [-11.553, -0.933, 14.13], [-11.607, -8.303, 14.27], [-3.004, -0.909, 14.155], [-12.929, -6.469, 14.64], [-12.877, -2.779, 14.527], [-4.355, 0.928, 14.529], [-4.332, -2.766, 14.356], [-8.074, -8.291, 14.598], [-8.088, -4.626, 14.558], [-8.123, 2.775, 14.489], [-8.121, -0.941, 14.461], [-14.987, -6.46, 15.526], [-6.371, -6.482, 15.45], [-6.415, 0.977, 15.352], [-6.369, -2.806, 15.227], [-10.022, -4.569, 15.969], [-10.028, -0.937, 15.878], [-10.027, -8.309, 15.916], [-1.439, -0.977, 15.901], [-11.286, -6.497, 16.153], [-11.291, -2.714, 16.128], [-2.803, 0.813, 16.141], [-2.778, -2.752, 15.996], [-13.222, -4.605, 16.124], [-4.656, -4.549, 15.925], [-13.337, -8.357, 16.211], [-4.685, -0.994, 15.968], [-8.665, -6.343, 16.384], [-8.574, -2.759, 16.259], [-8.768, -10.131, 16.273], [-8.68, 0.798, 16.246], [-7.089, -8.272, 16.674], [-6.832, -4.571, 16.548], [-7.266, 2.736, 16.571], [-6.876, -0.954, 16.346], [-9.043, -7.887, 18.193], [-11.376, -8.872, 18.063], [-13.457, -10.432, 17.889], [-3.539, -1.468, 18.046], [-5.906, -2.707, 17.888], [-8.301, -4.23, 18.26], [-10.391, -5.621, 18.211], [-12.691, -6.794, 18.135], [-14.672, -8.319, 18.441], [-17.1, -9.474, 18.416], [-7.448, -0.651, 18.43], [-9.69, -2.101, 18.237], [-11.848, -3.554, 18.241], [-14.013, -4.769, 18.37], [-16.088, -6.287, 18.296], [-9.989, -11.091, 18.184], [-10.766, 0.09, 18.152], [-4.516, -5.014, 18.211], [-6.81, -6.352, 18.154], [-7.28, -8.097, 19.981], [-9.552, -9.46, 19.963], [-11.795, -10.8, 19.873], [-1.915, -1.827, 19.95], [-4.11, -3.194, 19.864], [-6.338, -4.542, 19.883], [-8.607, -5.983, 19.946], [-10.848, -7.311, 19.945], [-12.985, -8.679, 19.978], [-15.293, -10.038, 20.021], [-5.422, -1.087, 19.848], [-7.738, -2.48, 19.944], [-9.999, -3.826, 19.986], [-12.187, -5.193, 19.993], [-14.394, -6.529, 20.05], [-16.697, -7.844, 20.048], [-9.155, -0.292, 20.013], [-11.348, -1.669, 19.961], [-13.569, -3.003, 19.99], [-9.059, -7.692, 21.689], [-11.308, -9.053, 21.689], [-13.558, -10.413, 21.689], [-3.662, -1.472, 21.689], [-5.911, -2.832, 21.689], [-8.16, -4.193, 21.689], [-10.409, -5.554, 21.689], [-12.658, -6.914, 21.689], [-14.907, -8.275, 21.689], [-17.156, -9.636, 21.689], [-7.26, -0.694, 21.689], [-9.509, -2.055, 21.689], [-11.758, -3.416, 21.689], [-14.007, -4.776, 21.689], [-16.256, -6.137, 21.689], [-9.959, -11.191, 21.689], [-10.859, 0.083, 21.689], [-4.561, -4.971, 21.689], [-6.81, -6.331, 21.689], [-7.26, -8.081, 23.469], [-9.509, -9.442, 23.469], [-11.758, -10.802, 23.469], [-1.862, -1.861, 23.469], [-4.111, -3.221, 23.469], [-6.36, -4.582, 23.469], [-8.609, -5.943, 23.469], [-10.859, -7.303, 23.469], [-13.108, -8.664, 23.469], [-15.357, -10.025, 23.469], [-5.461, -1.083, 23.469], [-7.71, -2.444, 23.469], [-9.959, -3.804, 23.469], [-12.208, -5.165, 23.469], [-14.457, -6.526, 23.469], [-16.706, -7.886, 23.469], [-9.059, -0.306, 23.469], [-11.308, -1.666, 23.469], [-13.558, -3.027, 23.469]]}, "run_times": ["search of a film's placings with PET-MAD (220 atoms): 255 s on 16 vCPUs (AMD EPYC).", "r²SCAN+rVV10 relaxation of a slab, 5 runs (76 to 220 atoms): 123 to 1,238 s each on 16 vCPUs (AMD EPYC, Intel Xeon)."]}